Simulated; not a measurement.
{"formula": "Mg(SCN)2·4H2O", "space_group": "P2_1/c", "property": "refractive index and optical absorption", "method": {"name": "r²SCAN+rVV10 by independent particles, moved to HSE06's gap, without excitons, local fields, phonons or spin–orbit coupling", "program": "dft", "known_error": "In our tests on three crystals of molecules or rare-gas atoms the refractive index was 6 to 9% too high, partly because their relaxed cells are denser than the measured ones."}, "notes": ["Local fields, which are strong in a molecule or a molecular ion, would lower the index most along its bonds, and can halve the birefringence, though they hardly changed a carbonate's.", "The onsets rest on HSE06's gap, which is too narrow in such crystals, and leave out excitons, which lower a real edge and so take back much of that error, or reverse it. In our two tests, that gap lay 0.3 and 0.4 eV above the measured edge of absorption.", "The remaining notes are on the crystal's structure and ground state.", "In a crystal of molecules, the gap in r²SCAN+rVV10 was typically 35 to 45% narrower than by G₀W₀ in our tests."], "structure": {"cell": {"a": 7.683, "b": 9.063, "c": 7.031, "beta": 112.07}, "sites": [["N", "4e", 0.1866, 0.176, 0.1071], ["H", "4e", 0.1168, 0.693, 0.825], ["H", "4e", 0.2058, 0.5385, 0.896], ["H", "4e", 0.243, 0.5611, 0.3266], ["H", "4e", 0.3198, 0.6273, 0.5429], ["Mg", "2a", 0, 0, 0], ["C", "4e", 0.2829, 0.2197, 0.6434], ["O", "4e", 0.1017, 0.5883, 0.7902], ["O", "4e", 0.2032, 0.619, 0.4213], ["S", "4e", 0.4169, 0.0736, 0.6876]], "relaxed_in": "r²SCAN+rVV10", "starting_structure": "a measured one from the Crystallography Open Database"}, "values": {"refractive_index_at_long_wavelengths": 1.68, "electronic_permittivity": 2.81, "refractive_index_at_589_nm": 1.71, "refractive_index_at_589_nm_by_polarisation": {"at 4° from c": 1.54, "nearly perpendicular to the bc plane": 1.72, "along b": 1.85}, "birefringence_at_long_wavelengths": 0.276, "birefringence_at_589_nm": 0.304, "abbe_number": 30, "onset_of_direct_absorption_at_1_per_μm_eV": 5.81, "onset_above_band_gap_eV": 0.42, "onset_of_direct_absorption_at_10_per_μm_eV": 6.07, "direct_absorption_at_589_nm_per_μm": 0, "efficiency_of_an_ideal_solar_cell_0.5_μm_thick_by_direct_absorption_percent": 0.0}, "ground_state": {"method": "r²SCAN+rVV10", "program": "dft", "energy_above_hull_meV_per_atom": 115, "magnetic_order": "none"}, "notes_on_the_results": {"notes": ["Every transition is moved up by 0.81 eV, which makes the least direct gap 5.39 eV, as in HSE06. That is also its band gap.", "The transition across r²SCAN+rVV10's least direct gap, at Γ, is weak: its Kane energy 2|p|²/m is 0.02 eV, as a mean over polarisations. The first transition at that point whose mean Kane energy is 1 eV or more lies 0.64 eV higher.", "Direct absorption that is under 1 per μm, but can still matter in a thick piece, begins at the least direct gap of 5.39 eV.", "Some polarisation reaches 1 per μm at 5.63 eV, and at 5.99 eV all of them do, a spread of 0.36 eV. The first polarisation lies at 8° from c and the last nearly perpendicular to the bc plane, 85° apart.", "Up to 12 eV, the mean ε₂, smoothed by 0.1 eV, has a peak of 7.2 at 6.4 eV.", "The remaining notes are on the crystal's structure and ground state.", "Its volume ends 7% smaller and its cell's c ends 6% shorter than in the measured structure from which it began. The calculation leaves out thermal and zero-point expansion."]}, "run_times": {"this_property": ["HSE06 single point with band energies (38 atoms, 12 k-points, bands at 6 k-points): 26 s on 16 vCPUs (AMD EPYC).", "r²SCAN+rVV10 single point with independent-particle optics (38 atoms, 40 k-points, 175 bands, k·p interpolation between the k-points): 21 s on 16 vCPUs (AMD EPYC).", "r²SCAN+rVV10 single point with independent-particle optics (38 atoms, 40 k-points, 1 k-point for the optics, 67 empty bands): 18 s on 16 vCPUs (AMD EPYC).", "Together these used 17 vCPU-minutes."]}}